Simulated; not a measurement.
{"title": "CH₂F₂ breaking its C–F bond, on bare amorphous Al₂O₃", "sort": "an etchant's dissociation", "process": "chemical etching, by neutral molecules or atoms in a vacuum, with no ions, light or solvent", "equation": "the surface + CH₂F₂(g) → CH₂F (on 1 Al and 1 O) + F (on 1 Al), with the surface's Al58–O82 and Al63–O77 formed, and Al54–O90 parted", "notation": "A star marks an atom that is bound to the rest of the solid, a dot a dangling bond, and (g) one molecule or atom in the gas.", "surface": "bare amorphous Al₂O₃.", "molecules": ["CH₂F₂, difluoromethane"], "series": [{"series": "A molecule breaks one of its bonds on a bare surface (the surface: bare amorphous Al₂O₃)", "what_changes": "the etchant", "here": "CH₂F₂"}, {"series": "A molecule breaks one of its bonds on a bare surface (the etchant: CH₂F₂)", "what_changes": "the surface and its site", "here": "bare amorphous Al₂O₃"}], "method": {"slab": "The slab was cut from a glass that the learned potential PET-MAD-S 1.6 quenched from the melt, and that r²SCAN+rVV10 relaxed to zero stress. Its lower part is held, and carries three split water molecules. That potential placed the water, and annealed the slab, and r²SCAN+rVV10 then chose among several forms. For this record DFT relaxed all but the 52 held atoms of the slab's 99 (Al₃₆H₆O₅₇), in a periodic cell of 10.36 by 10.70 Å at 90° (1.11 nm²) that is 25 Å high. The cell's sides and the held atoms' places were set beforehand, with our DFT code, another plane-wave PAW code.", "dft": "Plane-wave PAW DFT in VASP 6.6.1, with a cutoff of 500 eV, the Γ point alone, Gaussian smearing of 0.01 eV and a dipole correction. Each gas is one molecule in a box, at the same cutoff. The PAW datasets are VASP's Al, C_GW_new, F_GW_new, H_GW and O_GW_new, whose projectors are applied in real space on slabs. Structures were converged on r²SCAN+rVV10's own forces, to 0.03 eV/Å unless a doubt says otherwise, by our optimiser, in which a learned potential only chooses the next point. Each energy is then a single point from a fresh start, with its total moment held at a whole number. Where a closed shell on a slab had orbitals that polarise easily, or a narrow gap, a start with opposed moments was tried too, and a triplet if that won, if the gap was narrow or, in r²SCAN+rVV10, if one atom had filled and empty levels close together. A molecule with a small gap was tried at other total moments. Other methods began from r²SCAN+rVV10's moments, and on a slab kept an open shell's total. The lowest state is given, and that search can miss a lower one. The values in HSE06-D3(BJ), rev-vdW-DF2 and RPBE are such single points on r²SCAN+rVV10's structures, and not those methods' own minima or saddles. RPBE has no dispersion term, so can put a state that dispersion binds, as it does a large adsorbed molecule, far too high. Short launches in RPBE start each run, seed its spins, and print the charges of r²SCAN+rVV10's orbitals, which they then hold still. Their energies and forces, of which VASP can warn, aren't used. HSE06's exact exchange is on VASP's coarser grid (PRECFOCK = Fast), which by an estimate puts about 1% of such cases off by 0.02 to 0.05 eV, or over 10% of a small value.", "search": "Paths were searched with the potential PET-MAD (PET-MAD-S 1.6, learned from r²SCAN without spin), with D3(BJ) added. From 16 choices of reacting atoms it relaxed 112 poses with the bonds half made, tried to climb from 19 of them to saddles, and drove the bonds from 10 other starts, and found 21 paths, repeats included. 4 of the lowest paths were then tried in DFT. Each saddle has a negative curvature in DFT, and was followed down on both sides. A lower path, or another reaction altogether, may exist. Any barrier between the gas and the path's start wasn't searched for in DFT. Beside those counts, a second search from 40 new starts, with another learned potential, offered DFT no further path. The lowest product was sought from poses of the whole gas, and then by 200 relaxations in another learned potential, with the fragments set down at random sites or as in like cases' products. DFT relaxed 4 of the forms that those searches gave. The times that are listed leave out those searches' runs on the potentials. ", "zero_point_terms": "They are harmonic, from the vibrations of 13 atoms at and around the reacting bonds, with all the others held. DFT's are from central differences of 0.03 Å, which soften the turning of an X–H, so that a free H₂'s or HF's reads up to about 200i cm⁻¹. "}, "known_errors": ["This sort of step hasn't been checked against measurements. Where 17 saddles from the same search were set against experiments, mostly for small molecules on silicon and metals, r²SCAN+rVV10's energy from the gas was off by 0.38 eV on average (70% of their mean size), and too low in 16. These checks, and any counts of repeated searches, are from calculations in our DFT code, another code. The quickest 26 of 28 steps that were searched afresh in both codes had the same sort of outcome, though in one a search found only a part of the path. Their r²SCAN+rVV10 barriers and other energies differed by a mean 0.018 eV (under 2%), and by at most 0.05 eV but for two reaction energies (0.13 and 0.28 eV), whose searches probably found different products. The other 2 weren't compared.", "In a random 44 steps with a whole barrier, a harder search from another seed moved that by a mean 0.04 eV (3%), and lowered no highest saddle by over 0.05 eV, but in two it found only a barrier 0.3 or 0.5 eV (5 or 48%) higher. Of eight with a partial or stray path, it lowered one by 1.05 eV (75% of those barriers' mean). Of 11 with no barrier, it gave a saddle in one. ", "Energies are electronic ones, extrapolated to no smearing, with no zero-point, thermal or entropy terms and no spin–orbit coupling. They hold for this slab and coverage, and the slab's size wasn't varied for this case.", "The usual search tries only some starts, at nearby pairs of sites, so for a dissociation it can miss a much easier route, such as an attack from another side or by a farther atom."], "doubts": ["This is one patch of 1.1 nm² of one glass, whose sites differ from each other and from other patches'."], "reacting_bonds": {"mechanism_searched": "One C–F bond parts. The halves were drawn towards open atoms of the surface, but are free to end anywhere, or to part further.", "site_and_mechanism": "with F drawn to Al and C to O", "bonds_to_break": ["F103–C100"], "pairs_that_the_search_drew_together": ["Al88–F103", "O90–C100"]}, "outcome": "One saddle was found on the path. The lowest product found with no other bond of the gas parted is another form of CH₂F (on 1 Al and 1 O) + F (on 1 Al). At the saddle O90–C100 is 2.29 Å and the angle O90–C100–F103 is 127°, so O90 attacks from behind the bond. ", "values": [{"quantity": "barrier", "definition": "The energy of the saddle less that of the path's start.", "eV": {"r²SCAN+rVV10": 0.78, "HSE06-D3(BJ)": 0.97, "rev-vdW-DF2": 0.66, "RPBE": 0.71}, "agreement": "The slab's 3 methods with dispersion span 0.31 eV, or 40% of r²SCAN+rVV10's value.", "zero_point_term_to_add_eV": {"r²SCAN+rVV10": -0.04}}, {"quantity": "saddle's energy from the gas", "definition": "The energy of the saddle less that of the reactants apart. It's negative where the saddle lies below the gas's level.", "eV": {"r²SCAN+rVV10": -0.02, "HSE06-D3(BJ)": 0.28, "rev-vdW-DF2": -0.01, "RPBE": 0.48}, "agreement": "The slab's 3 methods with dispersion lie on both sides of zero, and span 0.30 eV.", "zero_point_term_to_add_eV": {"r²SCAN+rVV10": 0.0}}, {"quantity": "reverse barrier", "definition": "The energy of the saddle less that of the path's end.", "eV": {"r²SCAN+rVV10": 2.04, "HSE06-D3(BJ)": 2.2, "rev-vdW-DF2": 1.94, "RPBE": 1.81}, "agreement": "The slab's 3 methods with dispersion span 0.26 eV, or 13% of r²SCAN+rVV10's value.", "zero_point_term_to_add_eV": {"r²SCAN+rVV10": -0.05}}, {"quantity": "adsorption energy", "definition": "The energy of the path's start less that of the reactants apart. It's negative where the gas binds, before it reacts. Only places near the reacting sites were searched.", "eV": {"r²SCAN+rVV10": -0.8, "HSE06-D3(BJ)": -0.68, "rev-vdW-DF2": -0.67, "RPBE": -0.23}, "agreement": "The slab's 3 methods with dispersion agree on the sign, and span 0.13 eV, or 16% of r²SCAN+rVV10's value. RPBE, without dispersion, has the same sign as r²SCAN+rVV10.", "zero_point_term_to_add_eV": {"r²SCAN+rVV10": 0.04}}, {"quantity": "reaction energy", "definition": "The energy of the path's end less that of the reactants apart. It's negative where the step releases energy. The product is the minimum in which this path ends, and may not be the lowest.", "eV": {"r²SCAN+rVV10": -2.06, "HSE06-D3(BJ)": -1.92, "rev-vdW-DF2": -1.94, "RPBE": -1.32}, "agreement": "The slab's 3 methods with dispersion agree on the sign, and span 0.14 eV, or 7% of r²SCAN+rVV10's value. RPBE, without dispersion, has the same sign as r²SCAN+rVV10.", "zero_point_term_to_add_eV": {"r²SCAN+rVV10": 0.05}}, {"quantity": "reaction energy to the lowest product found", "definition": "The energy of the same bond's splitting, to the lowest product of a separate search over sites and conformers, which a learned potential proposed and DFT relaxed. No path to that product is given. This case's series take this value. In it C100 is bonded to H101, H102, O71 and F104; F103 is bonded to Al75. The lowest product also has O50–Al88 and O56–Al88 formed, and O67–Al75 parted, which its energy includes.", "eV": {"r²SCAN+rVV10": -2.94, "HSE06-D3(BJ)": -2.75, "rev-vdW-DF2": -2.81, "RPBE": -2.09}, "agreement": "The slab's 3 methods with dispersion agree on the sign, and span 0.19 eV, or 6% of r²SCAN+rVV10's value. RPBE, without dispersion, has the same sign as r²SCAN+rVV10."}], "rate_constants": {"about": "log₁₀ of rates in s⁻¹ over one saddle at one site, by harmonic transition-state theory. Each takes its method's energies, and r²SCAN+rVV10's quantum vibrations of the atoms that the zero-point terms cover, with those under 50 cm⁻¹ raised to that. The spread is that of the methods with dispersion. It isn't the whole error, since tunnelling, other paths, anharmonic motion and the other atoms' entropy are left out. None is given where a barrier is too low for the theory, or from a molecule that the method binds by under 3kT. They haven't been checked against measurements, and aren't rates of growth or etching.", "tables": [{"of": "From the gas over the saddle. It's for a free site and an ideal gas at 1 Torr, and holds while adsorbed molecules mostly desorb again. None is given where they would mostly fill the site.", "rates": [{"celsius": 25, "log10_per_second": {"r²SCAN+rVV10": null, "HSE06-D3(BJ)": -4.4, "rev-vdW-DF2": 0.6, "RPBE": -7.7}}, {"celsius": 250, "log10_per_second": {"r²SCAN+rVV10": 0.9, "HSE06-D3(BJ)": -2.1, "rev-vdW-DF2": 0.7, "RPBE": -4.0}, "spread_in_decades": 3.0}, {"celsius": 600, "log10_per_second": {"r²SCAN+rVV10": 1.2, "HSE06-D3(BJ)": -0.6, "rev-vdW-DF2": 1.1, "RPBE": -1.7}, "spread_in_decades": 1.8}]}, {"of": "From the path's start over the saddle. The molecule can desorb instead, so this doesn't rank gases by how readily they react.", "rates": [{"celsius": 25, "log10_per_second": {"r²SCAN+rVV10": -0.8, "HSE06-D3(BJ)": -3.9, "rev-vdW-DF2": 1.2, "RPBE": 0.4}, "spread_in_decades": 5.1}, {"celsius": 250, "log10_per_second": {"r²SCAN+rVV10": 4.6, "HSE06-D3(BJ)": 2.8, "rev-vdW-DF2": 5.8, "RPBE": 5.3}, "spread_in_decades": 3.0}, {"celsius": 600, "log10_per_second": {"r²SCAN+rVV10": 7.6, "HSE06-D3(BJ)": 6.5, "rev-vdW-DF2": 8.3, "RPBE": null}, "spread_in_decades": 1.8}]}, {"of": "Backwards from the path's end over the saddle.", "rates": [{"celsius": 25, "log10_per_second": {"r²SCAN+rVV10": -21.4, "HSE06-D3(BJ)": -24.1, "rev-vdW-DF2": -19.7, "RPBE": -17.5}, "spread_in_decades": 4.4}, {"celsius": 250, "log10_per_second": {"r²SCAN+rVV10": -6.8, "HSE06-D3(BJ)": -8.3, "rev-vdW-DF2": -5.8, "RPBE": -4.5}, "spread_in_decades": 2.5}, {"celsius": 600, "log10_per_second": {"r²SCAN+rVV10": 1.0, "HSE06-D3(BJ)": 0.1, "rev-vdW-DF2": 1.6, "RPBE": 2.4}, "spread_in_decades": 1.5}]}]}, "states": {"about": "All of these are r²SCAN+rVV10's, unless a key names another method. An atom's number is its place in the cell, and a bonded neighbour is any atom within about 1.3 times the sum of the covalent radii, which at a saddle can be a mere contact. Energies count from the surface before the step, with any arriving gas far away. An imaginary wavenumber is from DFT's curvature along a direction that the optimiser's model gave, so its size is roughly a lower limit. Stiff vibrations are the harmonic ones above 1300 cm⁻¹, of the atoms around the reacting bonds alone. A slab's gap and edges are those of the whole thin slab at its k-points, surface states and underside included, so they aren't the material's own. Where a molecule has no bound empty level, its LUMO is a state of its box. The dipole is the whole cell's, and is positive where its positive end is on top. Bader's charges are from VASP's smooth valence density, in basins that critic2 found, and in tests lay up to 0.23 e from those of our DFT code (about 6% of Si's, and 10% of H's). ", "in_order": [{"state": "the surface before the step", "is": "a minimum", "bonded_neighbours_Å": {"Al88": "O71 1.67, O82 1.68, O61 1.76", "O90": "Al75 1.70, Al89 1.81, Al54 1.96"}, "bader_charges_e": {"Al88": 2.45, "O90": -1.64}, "gap_eV": {"r²SCAN+rVV10": 4.3, "HSE06-D3(BJ)": 5.36}, "band_edges_from_the_vacuum_eV": {"r²SCAN+rVV10": {"highest_filled": -7.2, "lowest_empty": -2.9}, "HSE06-D3(BJ)": {"highest_filled": -8.05, "lowest_empty": -2.69}}, "dipole_e_Å": -0.66}, {"state": "the arriving gas", "is": "a molecule of CH₂F₂", "lengths_Å": {"F103–C100": 1.36}, "stiff_vibrations_per_cm": [1437, 1518, 3028, 3103], "bonded_neighbours_Å": {"C100": "H101 1.09, H102 1.09, F103 1.36, F104 1.36", "F103": "C100 1.36"}, "bader_charges_e": {"C100": 1.16, "F103": -0.67}, "homo_lumo_gap_eV": {"r²SCAN+rVV10": 8.4, "HSE06-D3(BJ)": 9.16}}, {"state": "the path's start", "is": "a minimum", "energy_eV": -0.8, "lengths_Å": {"F103–C100": 1.45, "Al88–F103": 1.95, "O90–C100": 3.26}, "stiff_vibrations_per_cm": [1442, 1514, 3052, 3160], "bonded_neighbours_Å": {"Al88": "O71 1.68, O82 1.69, O61 1.79, F103 1.95", "O90": "Al75 1.70, Al89 1.82, Al54 2.01", "C100": "H102 1.09, H101 1.09, F104 1.33, F103 1.45", "F103": "C100 1.45, Al88 1.95"}, "bader_charges_e": {"Al88": 2.48, "O90": -1.65, "C100": 1.01, "F103": -0.7, "sum over the atoms from the gas": -0.01}, "gap_eV": {"r²SCAN+rVV10": 4.23, "HSE06-D3(BJ)": 5.31}, "dipole_e_Å": -0.46}, {"state": "the saddle", "is": "a saddle", "energy_eV": -0.02, "lengths_Å": {"F103–C100": 2.01, "Al88–F103": 1.76, "O90–C100": 2.29}, "imaginary_wavenumber_per_cm": 234, "stiff_vibrations_per_cm": [1480, 3131, 3342], "bonded_neighbours_Å": {"Al88": "O82 1.70, O71 1.71, O61 1.83, F103 1.76", "O90": "Al75 1.69, Al89 1.87", "C100": "H102 1.08, H101 1.08, F104 1.29", "F103": "Al88 1.76"}, "bader_charges_e": {"Al88": 2.49, "O90": -1.53, "C100": 0.77, "F103": -0.77, "sum over the atoms from the gas": -0.13}, "gap_eV": {"r²SCAN+rVV10": 3.41, "HSE06-D3(BJ)": 4.65}, "dipole_e_Å": -0.55, "other_bonds_since_the_reactants": "Al63–O77 formed, and Al54–O90 parted"}, {"state": "the path's end", "is": "a minimum", "energy_eV": -2.06, "lengths_Å": {"F103–C100": 3.8, "Al88–F103": 1.68, "O90–C100": 1.4}, "stiff_vibrations_per_cm": [1392, 1523, 3070, 3157], "bonded_neighbours_Å": {"Al88": "F103 1.68, O71 1.71, O82 1.77, O61 1.83", "O90": "C100 1.40, Al75 1.78, Al89 2.01", "C100": "H101 1.09, H102 1.09, O90 1.40, F104 1.42", "F103": "Al88 1.68"}, "bader_charges_e": {"Al88": 2.49, "O90": -1.43, "C100": 1.01, "F103": -0.87, "sum over the atoms from the gas": -0.29}, "gap_eV": {"r²SCAN+rVV10": 4.19, "HSE06-D3(BJ)": 5.26}, "dipole_e_Å": -0.48, "other_bonds_since_the_reactants": "Al58–O82, Al63–O77 and Al75–F104 formed, and Al54–O90 parted"}]}, "structures": {"about": "Positions in Å of the reacting groups and the atoms that hold them, with the vacuum along +z. The minima and saddles are r²SCAN+rVV10's. The slab is periodic in its plane, so two bonded atoms may be printed a cell apart.", "the path's start": "Al54 -0.47 4.64 13.88; O61 0.71 5.57 14.81; O71 -1.57 6.76 16.12; Al75 -1.64 2.63 14.85; O82 1.17 8.15 15.51; Al88 0.08 6.90 15.83; Al89 -2.63 5.74 15.15; O90 -1.67 4.22 15.43; C100 0.58 4.74 17.74; H101 1.36 4.19 17.21; H102 -0.44 4.58 17.39; F103 0.86 6.14 17.46; F104 0.69 4.62 19.06", "the saddle": "Al54 -0.23 4.74 13.69; O61 0.76 5.60 14.83; O71 -1.53 6.66 16.09; Al75 -1.67 2.72 14.84; O82 1.15 8.15 15.51; Al88 0.17 6.86 16.01; Al89 -2.62 5.62 15.20; O90 -2.02 3.99 15.89; C100 -0.42 4.50 17.45; H101 0.18 4.23 16.60; H102 -1.20 5.24 17.51; F103 0.77 6.12 17.50; F104 -0.24 3.76 18.48", "the path's end": "Al54 -0.23 4.74 13.68; O61 0.73 5.56 14.87; O71 -1.56 6.63 16.09; Al75 -1.61 2.63 14.89; O82 0.83 8.21 14.88; Al88 0.10 6.95 15.88; Al89 -2.69 5.74 15.13; O90 -2.08 4.01 15.93; C100 -1.35 3.90 17.12; H101 -0.48 4.56 17.15; H102 -2.00 3.99 17.99; F103 1.04 6.84 17.27; F104 -0.88 2.56 17.06"}, "run_times": ["search for the step's paths with the learned potential PET-MAD and D3(BJ) (104 atoms): 1,881 s on 16 vCPUs (AMD EPYC).", "starts for a second search with the learned potential PET-MAD and D3(BJ) (104 atoms): 342 s on 8 vCPUs (Intel Xeon).", "searches for saddles and their ends with a learned potential, and not DFT (104 atoms): 38 s on one shared H100.", "r²SCAN+rVV10 relaxation in VASP, with the learned potential PET-MAD choosing the steps, 9 runs (99 to 104 atoms): 200 to 1,126 s each on 32 vCPUs (AMD EPYC, Intel Xeon).", "r²SCAN+rVV10 single point in VASP, after a rough start in RPBE, 15 runs (99 to 104 atoms): 141 to 1,083 s each on 32 vCPUs (AMD EPYC, Intel Xeon).", "r²SCAN+rVV10 relaxation of a molecule in VASP, with the learned potential PET-MAD choosing the steps (5 atoms): 182 s on 8 vCPUs (AMD EPYC).", "r²SCAN+rVV10 single point of a molecule in VASP, after a rough start in RPBE (5 atoms): 83 s on 8 vCPUs (Intel Xeon).", "r²SCAN+rVV10 search for saddles and their ends in VASP, with the learned potential PET-MAD choosing the steps (104 atoms): 3,283 s on 32 vCPUs (Intel Xeon).", "rev-vdW-DF2 single point in VASP, after a rough start in RPBE, 8 runs (99 to 104 atoms): 107 to 407 s each on 16 vCPUs (AMD EPYC, Intel Xeon).", "RPBE single point in VASP, after a rough start in RPBE, 8 runs (99 to 104 atoms): 109 to 336 s each on 16 vCPUs (AMD EPYC, Intel Xeon).", "HSE06-D3(BJ) single point in VASP, after a rough start in RPBE, 8 runs (99 to 104 atoms): 240 to 1,503 s each on 32 vCPUs (AMD EPYC, Intel Xeon).", "rev-vdW-DF2 single point of a molecule in VASP, after a rough start in RPBE (5 atoms): 37 s on 8 vCPUs (AMD EPYC).", "RPBE single point of a molecule in VASP, after a rough start in RPBE (5 atoms): 20 s on 8 vCPUs (AMD EPYC).", "HSE06-D3(BJ) single point of a molecule in VASP, after a rough start in RPBE (5 atoms): 31 s on 8 vCPUs (AMD EPYC).", "r²SCAN+rVV10 force constants by finite differences in VASP, 8 runs (99 to 104 atoms): 1,657 to 5,378 s each on 32 vCPUs (AMD EPYC, Intel Xeon).", "r²SCAN+rVV10 force constants by finite differences in VASP (5 atoms): 788 s on 8 vCPUs (AMD EPYC).", "r²SCAN+rVV10 search for a saddle and its ends in VASP, with the learned potential PET-MAD choosing the steps (104 atoms): 3,691 s on 32 vCPUs (Intel Xeon).", "r²SCAN+rVV10 chain of points between two minima in VASP, with the learned potential PET-MAD choosing the steps (104 atoms): 253 s on 32 vCPUs (AMD EPYC)."]}